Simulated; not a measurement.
{"formula": "SrO", "space_group": "Fm-3m", "property": "point defect", "of": {"defect": "S on O's site"}, "method": {"name": "DD-RSH-CAM supercell at one k-point, with the atoms held where r²SCAN left them after a search in PBEsol, and corrected for its size", "program": "VASP 6.6.1, with our DFT code for the band gap and the permittivities, and pydefect 0.10.1 for the correction", "known_error": "This sort of defect wasn't checked systematically, but donors' levels deeper than 0.1 eV were 0.4 eV from measured ones on average, and anion vacancies' 0.2 eV."}, "notes": ["An electron that might trap itself beside it wasn't sought. Only the nearest neighbours are listed, so longer bonds may be left out.", "In our tests on nine oxides of Zn, Cd or main-group metals, DD-RSH-CAM's gap was always wider than the measured one, by 0.7 eV on average. So this gap may be too wide, and levels may lie nearer one edge or both than is given.", "The remaining notes are on the crystal's structure and ground state.", "The gap in r²SCAN is typically 20 to 30% too narrow, by our tests."], "caution": "Some of these results are doubtful; see the notes after them.", "values": {"host_band_gap_eV": 6.39, "stable_charges": null, "transition_levels": [{"charges": "+2/0", "above_valence_band_eV": null, "below_conduction_band_eV": null}]}, "structure": {"cell": {"a": 5.16}, "sites": [["Sr", "4a", 0, 0, 0], ["O", "4b", 0.5, 0.5, 0.5]], "relaxed_in": "r²SCAN", "starting_structure": "a measured one from the Crystallography Open Database"}, "ground_state": {"method": "r²SCAN", "program": "our DFT code", "energy_above_hull_meV_per_atom": 0, "magnetic_order": "none"}, "notes_on_the_results": {"notes": ["Charges from +2 to −2 were calculated, in a supercell of 54 atoms whose images lie 10.9 Å apart. There, at one mean-value k-point, away from Γ, VASP relaxed 14 defect structures with PBEsol, and then, with r²SCAN, the best at each charge that the defect held. A relaxation stops, often at its first step in the second functional, once it is predicted to gain under 4 meV more in the first or 8 meV in the second, and that gain is counted. One that runs out of steps may have up to 50 meV left. The size correction (after Kumagai and Oba) uses a static permittivity of 17.0.", "VASP then ran DD-RSH-CAM on three of the defect's structures and on the perfect cell, with the atoms held. Those are the states that were stable in r²SCAN or might become so, and the hybrid hasn't tested any other charge. The valence-band top is the perfect cell's highest level, moved by r²SCAN's step from its k-point to the true top, and the gap of 6.4 eV is DD-RSH-CAM's by our DFT code. DD-RSH-CAM's share of exact exchange falls from 100% at short range to 28% at long range, which is the inverse of the crystal's electronic permittivity, and is half way between at 0.3 Å.", "The study in r²SCAN has these doubts. A hole traps itself beside it by 0.32 eV, and in the perfect crystal by 0.36 eV, so the defect hardly binds it, and the energy and levels at a charge of +1 aren't counted. Whether a charge more positive than 0 is stable isn't known, since that turns on an energy that this method can't give. The hybrid ran only on its structures, so a level beside a charge of +1 isn't settled here either.", "As the Fermi level rises through the gap, the defect's charge seems to go from +2 to 0. (+2/0) isn't settled, and came out 1.40 eV above the valence-band top and 4.99 eV below the conduction-band bottom. It takes more than one electron at once (negative U), and there the charge +1 lies 0.23 eV higher. No negative state was found to be stable in the gap.", "Counting from the valence-band top, the study from r²SCAN's energies, in HSE06's gap of 4.8 eV, has (+2/+1) unsettled at 0.15 eV; (+1/0) at 0.32 eV. That puts (+1/0) 4.48 eV below HSE06's conduction-band bottom. That study's energy at a charge of +1 isn't plain r²SCAN's, whose self-interaction tends to spread a carrier. The trapped hole's energy is taken from its orbital, as calculated in the same structure without that carrier. Not all of that study's levels are settled.", "At a charge of 0, it has 6 Sr at 2.75 Å, where O had 6 Sr at 2.58 Å. At a charge of +2, it has 1 O at 1.72 Å and 2 Sr at 2.70 Å, where O had 6 Sr at 2.58 Å, and lies 0.5 Å off the site, and one O atom has moved 1.4 Å towards the defect's site.", "At a charge of +2, DD-RSH-CAM leaves a force of 1.1 eV/Å, net of any in the perfect cell, on an atom, so that state might gain up to some tenths of an eV by relaxing. With self-interaction taken out, the study in r²SCAN traps a hole 0.32 eV from the valence-band top, at a charge of +1. Methods can differ by half an eV or more on such a carrier, even on one structure.", "The remaining notes are on the crystal's structure and ground state.", "Learned potentials relaxed some other structures of this formula and put them higher, and DFT didn't calculate them, so one may still be lower."]}, "run_times": {"this_property": ["Our DFT code, r²SCAN DFPT permittivity and Born charges with their ground state (2 atoms, 7×7×7 k-mesh, 7×7×7 k-mesh for the density and further k-points of its own for the field's response): 2 s on 4 vCPUs (AMD EPYC).", "Our DFT code, RPA@r²SCAN dielectric matrix at one q-point with its ground state (2 atoms, 16 k-points, 308 empty bands, 150 eV screening cutoff): 1 s on 4 vCPUs (AMD EPYC).", "Our DFT code, DD-RSH-CAM single point (2 atoms, 5×5×5 k-mesh): 3 s on 16 vCPUs (AMD EPYC).", "Our DFT code, DD-RSH-CAM's screened stand-in single point with band energies (2 atoms, 5×5×5 k-mesh, bands at 2 k-points): 4 s on 16 vCPUs (AMD EPYC).", "Our DFT code, r²SCAN single point (2 atoms, 7×7×7 k-mesh): 2 s on 4 vCPUs (AMD EPYC).", "Our DFT code, HSE06 single point with band energies (2 atoms, 5×5×5 k-mesh, bands at 2 k-points): 4 s on 16 vCPUs (AMD EPYC).", "Our DFT code, r²SCAN single point with band energies (2 atoms, 8×8×8 k-mesh, bands at 4 k-points): 2 s on 4 vCPUs (AMD EPYC).", "Our DFT code, r²SCAN DFPT Γ-point phonons, permittivity and Born charges with their ground state (2 atoms, 7×7×7 k-mesh, 7×7×7 k-mesh for the density and further k-points of its own for the field's response): 7 s on 4 vCPUs (AMD EPYC).", "pydefect, finite-size charge corrections, 18 runs: 1 to 4 s each on 4 vCPUs, summing to 38 s.", "Its runs, timed or not, include those on the perfect crystal, and the semilocal search for the defect's structures."]}}